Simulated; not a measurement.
{"formula": "Sr2La4Sn3O2", "space_group": "I4/mmm", "property": "Bader charges", "method": {"name": "r²SCAN, with Bader's analysis of the density", "program": "our DFT code", "known_error": "In our tests on over 100 crystals, our DFT code's and VASP's mean charges of an element differed by 0.01 e in the median, and by about 0.3 e at most, in perchlorates, where our DFT code's match a calculation with all the electrons."}, "notes": ["Sites are numbered by element in the order of the structure's list, and are given only where an element's atoms differ by 0.05 e or more.", "A Bader charge is not an oxidation state: in a salt it's usually smaller, and in an alloy it also counts how the atoms share the space.", "Our own script averages the atoms' charges, and gives any maximum of the density on a bond between two like atoms of a non-metal or metalloid to those atoms.", "Electrons between the atoms, as in an electride, count as an atom's unless the density has a maximum there.", "The values leave out spin–orbit coupling."], "values": {"mean_charges_e": {"Sr": 1.4, "La": 1.49, "Sn": -1.96, "O": -1.44}, "charges_of_unlike_sites_e": {"Sn1": -1.86, "Sn2": -2.01}, "mean_basin_volumes_Å3": {"Sr": 22.7, "La": 23.9, "Sn": 52.4, "O": 16.2}}, "structure": {"cell": {"a": 5.01, "c": 26.35}, "sites": [["Sr", "4e", 0, 0, 0.3013], ["La", "8g", 0, 0.5, 0.0858], ["Sn", "2a", 0, 0, 0], ["Sn", "4e", 0, 0, 0.1707], ["O", "4e", 0, 0, 0.4021]], "relaxed_in": "r²SCAN", "starting_structure": "a calculated one from the Alexandria database"}, "ground_state": {"method": "r²SCAN", "program": "our DFT code", "energy_above_hull_meV_per_atom": 44, "magnetic_order": "none"}, "run_times": {"this_property": ["Our DFT code, r²SCAN single point with Bader charges (11 atoms, 288 k-points): 32 s on 4 vCPUs (AMD EPYC)."]}}